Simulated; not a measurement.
{"formula": "Ge2S3", "space_group": "Pnma", "property": "point defect", "of": {"defect": "interstitial H"}, "method": {"name": "HSE06 supercell at one k-point, with the atoms held where r²SCAN+rVV10 left them after a search in PBEsol, and corrected for its size", "program": "VASP 6.6.1, with our DFT code for the band gap and the permittivities, and pydefect 0.10.1 for the correction", "known_error": "Hydrogen's levels were 0.09 eV from measured ones on average in eight semiconductors."}, "notes": ["Charges from +1 to −1 were calculated, in a supercell of 80 atoms whose images lie 11.2 Å apart. There, at one mean-value k-point, away from Γ, VASP relaxed 13 defect structures with PBEsol, and then, with r²SCAN+rVV10, the best at each charge that the defect held. A relaxation stops, often at its first step in the second functional, once it is predicted to gain under 4 meV more in the first or 8 meV in the second, and that gain is counted. One that runs out of steps may have up to 50 meV left. The size correction (after Kumagai and Oba) uses a static permittivity of 13 to 21 by axis.", "Only its likeliest places were calculated, so a lower one may have been missed. Only the nearest neighbours are listed, so longer bonds may be left out."], "caution": "Some of these results are doubtful; see the notes after them.", "values": {"host_band_gap_eV": 0.99, "stable_charges": null, "transition_levels": [{"charges": "+1/-1", "above_valence_band_eV": null, "below_conduction_band_eV": null}]}, "structure": {"cell": {"a": 8.741, "b": 3.472, "c": 13.639}, "sites": [["Ge", "4c", 0.0546, 0.25, 0.1631], ["Ge", "4c", 0.1523, 0.25, 0.5518], ["S", "4c", 0.025, 0.25, 0.3962], ["S", "4c", 0.1759, 0.25, -0.0011], ["S", "4c", 0.2664, 0.25, 0.709]], "relaxed_in": "r²SCAN+rVV10", "starting_structure": "a guess, made by putting other elements into another crystal's structure, and relaxing or resizing it with learned potentials"}, "ground_state": {"method": "r²SCAN+rVV10", "program": "our DFT code", "energy_above_hull_meV_per_atom": 83, "magnetic_order": "none"}, "notes_on_the_results": {"notes": ["VASP then ran HSE06 on three of the defect's structures and on the perfect cell, with the atoms held. Those are the states that were stable in r²SCAN or might become so, and the hybrid hasn't tested any other charge. The valence-band top is the perfect cell's highest level, moved by r²SCAN's step from its k-point to the true top, and the gap of 1.0 eV is HSE06's by our DFT code.", "As the Fermi level rises through the gap, the defect's charge seems to go from +1 to −1. (+1/−1) isn't settled: at a charge of 0, not every starting structure settled in the search for a distortion that traps its electron. The charge of −1 may not be stable at all, since the state at a charge of 0 may lie lower.", "Counting from the valence-band top, the study from r²SCAN+rVV10's energies, in the same gap, has (+1/0) not settled.", "At a charge of +1, it has 1 S at 1.34 Å. At a charge of −1, it has 1 S at 1.36 Å.", "In HSE06 some of the charge is in a band at a charge of 0, so that state is left out.", "Not every starting structure settled in the search for a distortion that traps an electron at a charge of +1, so a lower state at a charge of 0 may have been missed.", "These further numbers aren't settled. A state at a charge of 0 isn't counted, since some of the charge is in a band. If it is counted, then by HSE06's own states, at +1, 0 and −1, (+1/0) lies 0.05 eV below the conduction-band bottom, and (0/−1) lies 0.05 eV below the conduction-band bottom. The energy of so spread an electron depends on the cell. At its one k-point, the perfect crystal's lowest empty level lies 0.09 eV above the conduction-band bottom, and the electron gains up to 0.08 eV by exchange with itself.", "The remaining notes are on the crystal's structure and ground state.", "At its size, the gap in r²SCAN+rVV10 is typically 20 to 40% too narrow, by our tests, and can be under half the real one."]}, "run_times": {"this_property": ["Our DFT code, r²SCAN single point, 2 runs (20 atoms): 10 s (20 k-points) and 21 s (96 k-points) on 4 vCPUs.", "Our DFT code, r²SCAN single point with band energies, 2 runs (20 atoms, 60 k-points): 8 s (bands at 26 k-points) and 14 s (bands at 85 k-points) on 16 vCPUs (AMD EPYC).", "Our DFT code, r²SCAN single point with band energies (20 atoms, 60 k-points, bands at 7 k-points): 15 s on 4 vCPUs (AMD EPYC).", "Our DFT code, HSE06 single point with band energies (20 atoms, 32 k-points, bands at 5 k-points): 3.5 min on 32 vCPUs (AMD EPYC).", "Our DFT code, r²SCAN single point with band energies (20 atoms, 72 k-points, bands at 4 k-points): 23 s on 4 vCPUs (Intel Xeon).", "Our DFT code, r²SCAN DFPT Γ-point phonons, permittivity and Born charges with their ground state (20 atoms, 96 k-points, further k-points of its own for the field's response): 1.8 min on 16 vCPUs (AMD EPYC).", "pydefect, finite-size charge corrections, 15 runs: 2 to 3 s each on 4 vCPUs, summing to 33 s.", "Its runs, timed or not, include those on the perfect crystal, and the semilocal search for the defect's structures."]}}